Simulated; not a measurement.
{"formula": "Zn2SnO4", "space_group": "Imma", "property": "electric field gradients and quadrupole couplings", "method": {"name": "r²SCAN", "program": "dft", "known_error": "In our tests on 74 crystals, 83 quadrupole couplings of various elements lay typically 10% from the measured ones, and within 25% four times in five, though small ones can be far off."}, "notes": ["The gradients are for atoms at rest. Vzz is the tensor's principal value of largest size. A coupling is the size of eQVzz/h, for the isotope's tabulated quadrupole moment Q (Stone, IAEA, INDC(NDS)-0833, 2021). A site's number counts its element's sites in the structure's order.", "Spin–orbit coupling is left out, which can move the gradients at and beside Sn. In our tests it moved some heavy elements' by next to nothing, and Bi's in Bi₂Se₃ by over half.", "The remaining notes are on the crystal's structure and ground state.", "The gap of an oxide of Zn, Cd, In or tetravalent Sn in r²SCAN is often half the real one."], "caution": "Some of these results are doubtful; see the notes after them.", "values": {"sites": {"Zn1": {"Vzz_1e21_V_per_m2": 3.57, "asymmetry": 0.14, "Vzz_axis": "at 87° to its shortest bond (to O)", "isotope": "67Zn", "quadrupole_coupling_size_MHz": 10.5, "highest_NQR_line_MHz": 3.15}, "Zn2": {"Vzz_1e21_V_per_m2": -1.67, "asymmetry": 0.94, "Vzz_axis": "along b", "isotope": "67Zn", "quadrupole_coupling_size_MHz": 4.92, "highest_NQR_line_MHz": 1.31}, "Sn": {"Vzz_1e21_V_per_m2": -8.66, "asymmetry": 0.76}, "O1": {"Vzz_1e21_V_per_m2": 4.73, "asymmetry": 0.95, "isotope": "17O", "quadrupole_coupling_size_MHz": 2.93, "highest_NQR_line_MHz": 0.78}, "O2": {"Vzz_1e21_V_per_m2": -4.54, "asymmetry": 0.11, "isotope": "17O", "quadrupole_coupling_size_MHz": 2.81, "highest_NQR_line_MHz": 0.841}}}, "structure": {"cell": {"a": 5.996, "b": 6.236, "c": 8.672}, "sites": [["Zn", "4c", 0.25, 0.25, 0.25], ["Zn", "4e", 0, 0.25, 0.641], ["Sn", "4a", 0, 0, 0], ["O", "8h", 0, 0.0168, 0.2348], ["O", "8i", 0.2332, 0.25, 0.0008]], "relaxed_in": "r²SCAN", "starting_structure": "a calculated one from the Materials Project"}, "ground_state": {"method": "r²SCAN", "program": "dft", "energy_above_hull_meV_per_atom": 19, "magnetic_order": "none"}, "notes_on_the_results": {"notes": ["Where the asymmetry is near 1, Vzz's sign and axis say little.", "The remaining notes are on the crystal's structure and ground state.", "Learned potentials relaxed some other structures of this formula and put them higher, and DFT didn't calculate them, so one may still be lower."]}, "run_times": {"this_property": ["r²SCAN single point with electric field gradients (14 atoms, 288 k-points): 14 s on 4 vCPUs (AMD EPYC)."]}}